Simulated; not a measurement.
{"formula": "Na4GaNp3S8", "space_group": "R-3m", "property": "magnetic ground state among collinear orders", "method": {"name": "r²SCAN", "program": "dft", "known_error": "On compounds of Ce, Yb and the actinides in our tests, it told rightly whether a magnet has a net moment or is an antiferromagnet in 29 of 41, and gave moments to 30 of 43 that have no magnetic order."}, "notes": ["The moments are spins alone, and a site's is that within a sphere whose radius is about 0.4 of its atom's shortest bond.", "A label such as S1 counts that element's sites, in the structure's order.", "The values with spin–orbit coupling rest on a further run, with no atom moved and the spins started along c. All the others leave it out. A small change in an actinide's spin doesn't show that the coupling matters little.", "The polarisation is averaged over about 0.1 eV.", "A partly filled 5f shell has several states in r²SCAN, and a calculation can end in one that is up to 0.1 eV per atom above the lowest, with another gap and another ranking of the magnetic orders.", "The moments on neptunium are the spins alone, without the orbital moment, which opposes the spin and is usually as large or larger. The real moments on neptunium, and their order, may be quite different, or they may vanish.", "r²SCAN puts the filled 5f levels of neptunium too high and the empty ones too low, which can close a gap, and then makes its magnetic order and spin polarisation unreliable.", "r²SCAN can give a metal moments that are too large, or that the real one lacks, and can choose the wrong order."], "caution": "Some of these results are doubtful; see the notes after them.", "values": {"magnetic_order": "ferromagnetic", "kind_of_order_is_decided_in_this_method": false, "net_moment_μB_per_formula_unit": 11.51, "magnetisation_T": 0.37, "site_moments_μB": {"Ga": 0.04, "Np": 3.52, "S1": -0.05, "S2": -0.03}, "spin_polarisation_at_fermi_level_percent": 75, "with_spin_orbit": {"sizes_of_spin_moments_μB": {"Np": 3.34}, "net_spin_moment_μB_per_formula_unit": 11.0}, "without_it_on_the_same_k_points": {"sizes_of_spin_moments_μB": {"Np": 3.51}, "net_spin_moment_μB_per_formula_unit": 11.4}, "list_of_orders": [{"order": "parallel spins", "energy_meV_per_magnetic_atom": 0}, {"order": "spins opposed in none of the Np–Np pairs at 3.99 Å and all at 7.01 Å", "energy_meV_per_magnetic_atom": 0.8}, {"order": "spins opposed in 1/3 of the Np–Np pairs at 3.99 Å and 1/6 at 7.01 Å", "energy_meV_per_magnetic_atom": 24}, {"order": "spins opposed in 1/3 of the Np–Np pairs at 3.99 Å and 1/3 at 7.01 Å", "energy_meV_per_magnetic_atom": 27}]}, "structure": {"cell": {"a": 8.025, "c": 19.694}, "sites": [["Na", "3a", 0, 0, 0], ["Na", "9e", 0.5, 0, 0], ["Ga", "3b", 0, 0, 0.5], ["Np", "9d", 0.5, 0, 0.5], ["S", "6c", 0, 0, 0.2449], ["S", "18h", 0.1754, 0.8246, 0.0929]], "relaxed_in": "r²SCAN", "starting_structure": "a calculated one from the Alexandria database"}, "ground_state": {"method": "r²SCAN", "program": "dft", "energy_above_hull_meV_per_atom": 79}, "notes_on_the_results": {"notes": ["By their coarse meshes of k-points, the list's energies can be several meV off.", "The magnetic order is undecided, since the lowest states are too close to rank with confidence. One of them has opposed spins and no net moment, and the values are for another.", "This is the lowest state found from eight collinear starts. The list's distances and energies, per Np, are from rougher runs with fewer k-points, on the structure relaxed from parallel spins. With the two compared states relaxed and with the full k-points, the best other state lies 0.4 meV per Np higher. The list leaves out further states, from +35 up.", "Spin–orbit coupling takes the ground state's density of states at the Fermi level from 0.28 to 0.34 per eV per atom."]}}